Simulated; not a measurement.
{"formula": "RuRh2Ga3", "space_group": "P4/mmm", "property": "electron–phonon coupling and superconductivity", "method": {"name": "Harmonic phonons and their coupling to the electrons by linear response in r²SCAN, without spin–orbit coupling, and then the isotropic Eliashberg equations, with an assumed μ* of 0.13, the conventional value (arXiv:cond-mat/9604124), which we take at the phonons' root mean square energy", "program": "dft", "known_error": "In our tests on 39 superconductors it gave 0.3 to 5.5 times the measured transition temperature, and typically 1.3 times, on 20 its λ was typically 1.5 times the value inferred from experiment, and a few metals that hardly superconduct, or don't, got transitions of up to 12 K."}, "notes": ["The mesh of phonons stands for a supercell 12 Å wide. The electrons' smearing of 0.4 eV, with which the phonons were calculated, can hide a weak charge-density wave. For the sums over the Fermi surface, the phonons and their coupling were interpolated onto a much denser mesh.", "With an eighth of the points on the mesh for the Fermi surface, λ comes out within 1%. The full mesh's density of states is within 3% of the converged one. The phonons' own mesh wasn't refined. At q = (0, 0, 0.5), q = (0.5, 0, 0.5) and q = (0.5, 0.5, 0.5) in the reciprocal axes of the cell that is given, where a distortion would double the primitive cell, the phonons are merely interpolated, so an instability there could be missed.", "A transition temperature of zero means that none was found down to 0.1 K."], "caution": "Some of these results are doubtful; see the notes after them.", "structure": {"cell": {"a": 3.007, "c": 8.947}, "sites": [["Ru", "1a", 0, 0, 0], ["Rh", "2g", 0, 0, 0.3348], ["Ga", "1d", 0.5, 0.5, 0.5], ["Ga", "2h", 0.5, 0.5, 0.1611]], "relaxed_in": "r²SCAN", "starting_structure": "a calculated one from the Open Quantum Materials Database"}, "values": {"electron_phonon_coupling_lambda": 0.26, "lambda_by_the_element_that_moves": {"Ru": 0.09, "Rh": 0.1, "Ga": 0.08}, "three_lowest_branches_share_of_lambda_percent": 46, "most_strongly_coupled_share_of_the_zone_that_gives_half_of_lambda_percent": 16, "superconducting_temperature_K": 0.0, "superconducting_temperature_at_other_mu_star_K": {"0.10": 0, "0.16": 0}, "superconducting_temperature_anisotropic_K": 1.6, "sommerfeld_coefficient_with_phonon_enhancement_mJ_per_K2_per_mol_of_formula_units": 4.6, "states_of_both_spins_at_fermi_level_per_eV_per_atom": 0.26, "plasma_energy_eV": 4.8, "root_mean_square_fermi_speed_1e6_m_per_s": 0.68, "coupling_weighted_logarithmic_mean_phonon_energy_meV": 15, "coupling_weighted_root_mean_square_phonon_energy_meV": 17, "lambda_times_mean_square_phonon_energy_meV2": 79, "phonon_energy_below_which_half_of_lambda_lies_meV": 14, "highest_phonon_energy_meV": 33}, "ground_state": {"method": "r²SCAN", "program": "dft", "energy_above_hull_meV_per_atom": 12, "magnetic_order": "none"}, "notes_on_the_results": {"notes": ["The anisotropic transition temperature is from equations that let the gap vary over the Fermi surface, and follow the density of states away from the Fermi level. Its large difference from the isotropic one may rest on the coupling between a few states, which the mesh may not resolve.", "A run warned that the anisotropic equations gave gaps of both signs. An assumed μ* can then stand for too little repulsion, so their transition temperature may be too high.", "The remaining notes are on the crystal's structure and ground state.", "The crystal lies 12 meV per atom above another structure of this formula, one built by analogy with a form of LiRh₂Ga₃, in space group P-3m1."]}, "run_times": {"this_property": ["r²SCAN single point, 2 runs (6 atoms): 7 s (128 k-points) and 16 s (1,024 k-points) on 4 vCPUs (Intel Xeon).", "r²SCAN relaxation (6 atoms, 432 k-points, 4 steps): 8 s on 4 vCPUs (Intel Xeon).", "r²SCAN DFPT electron–phonon coupling with its ground state, Boltzmann resistivity and Eliashberg equations (6 atoms, 432 k-points, 16-point q-mesh, 8,192-point fine k- and q-mesh): 15 min on 60 vCPUs (Intel Xeon).", "Together these used 15 vCPU-hours."]}}